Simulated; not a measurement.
{"formula": "Ti6Al2C", "space_group": "Fm-3m", "property": "electric field gradients and quadrupole couplings", "method": {"name": "r²SCAN", "program": "dft", "known_error": "In our tests on 74 crystals, none a known magnet or with a U, 83 quadrupole couplings lay typically 10% from the measured ones, but small ones can be far off, and in four salts with nearly degenerate d orbitals Fe's Mössbauer splittings were mostly 1.6 to 3 times too large."}, "notes": ["The gradients are for atoms at rest. Vzz is the tensor's principal value of largest size. A coupling is the size of eQVzz/h, for the isotope's tabulated quadrupole moment Q (Stone, IAEA, INDC(NDS)-0833, 2021).", "The gradients are those of the magnetic state, whose order, uneven filling of the orbitals or slight distortion can give a site a gradient or an asymmetry that the structure's symmetry forbids. Where it makes a site's atoms differ, the largest is given. An NQR line leaves out the hyperfine field of that order, which would split it."], "caution": "The crystal's structure or ground state is in some doubt; see the notes after the results.", "structure": {"cell": {"a": 8.228}, "sites": [["Ti", "24e", 0.2549, 0, 0], ["Al", "8c", 0.25, 0.25, 0.25], ["C", "4a", 0, 0, 0]], "relaxed_in": "r²SCAN", "starting_structure": "a calculated one from the Alexandria database"}, "values": {"sites": {"Ti": {"Vzz_1e21_V_per_m2": -7.85, "asymmetry": 0.0, "Vzz_axis": "along ⟨100⟩ (towards a neighbouring C)", "isotope": "49Ti", "quadrupole_coupling_size_MHz": 46.9, "highest_NQR_line_MHz": 10.0}, "Al": {"Vzz_1e21_V_per_m2": 0.0}, "C": {"Vzz_1e21_V_per_m2": 0.0}}}, "ground_state": {"method": "r²SCAN", "program": "dft", "energy_above_hull_meV_per_atom": 48, "magnetic_order": "ferromagnetic"}, "notes_on_the_results": {"notes": ["Among the atoms of Ti, Vzz lies along 3 different directions.", "The remaining notes are on the crystal's structure and ground state.", "DFT often gives a metal weak moments that the real one lacks, so this one's may not be real."]}, "run_times": {"this_property": ["r²SCAN single point with electric field gradients (9 atoms, 14×14×14 k-mesh, spin-polarised): 21 s on 16 vCPUs (AMD EPYC).", "r²SCAN single point with electric field gradients (9 atoms, 11×11×11 k-mesh, spin-polarised): 29 s on 4 vCPUs (AMD EPYC).", "Together these used 7.5 vCPU-minutes."]}}